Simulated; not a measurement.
{"reaction": "[FeF₂(H₂O)₄] + F⁻ ⇌ [FeF₃(H₂O)₃]⁻ + H₂O", "what": "Binding of F⁻, to give Fe(II) with 3 × fluoride, at a net charge of −1", "ligand": {"name": "fluoride", "as_a_neutral_molecule": "HF", "SMILES_without_its_movable_protons,_and_with_its_donors_numbered": "[F-:1]"}, "about": "An equilibrium in water at 25 °C and infinite dilution, of the sort that decides what wet etches, cleans and polishes dissolve and keep in solution. A complex here has one central atom, and is given in its lowest form found, with whatever number of bound waters that has. Ions and ligands are crossed to fill series, so many of these species would really precipitate, polymerise or react further, or form too slowly to be seen, and none of that is considered.", "series": ["Binding of F⁻, to give M(II) with 3 × fluoride, at a net charge of −1", "Binding of L, with a charge of −1, to give Fe(II) with 3 × L, at a net charge of −1", "Binding of F⁻, to give Fe(II) with n × fluoride, at a net charge of +2 − n"], "method": {"solvent": "There are two models of the water, both inside a continuum. The fuller one gives each solute 12 explicit outer waters, beyond any that are bound to its centre. The other has no outer waters. The continuum has no hydrogen bonds, and hydrates small or highly charged ions too weakly, so without outer waters a reaction that neutralises charge is often too favourable by many powers of ten.", "structures": "The learned potential OrbMol-v2, with a cheap continuum and corrections from DFT, searched the number of bound waters, the donors, the protons' places, the shape and the conformation. The lowest forms were then relaxed in B3LYP-D4 by PySCF, in C-PCM water with SMD's radii, with def2-SVP on H to F, def2-TZVP on heavier atoms (less the main groups' f functions), and diffuse functions on N, chalcogens and halogens. They were ranked by their free energy in ωB97M-V, the main method, less 8 kJ/mol for each bound water, which is our estimate of its gain from outer waters. The lowest was given outer waters, as were any close second and any likely form with one or two more bound waters, which may last only among outer ones. The lowest of those was then taken, by that method and the potential's vibrations, or by DFT's own where those were in doubt. It's used in every method. The model with no outer waters uses the form from which that cluster was begun, which needn't be its own lowest. Except under its clusters, a species is described below as it is with no outer waters.", "outer_waters": "The learned potential searched about 250 arrangements of the outer waters on that form, and B3LYP-D4 relaxed the whole of the likeliest cluster in which the solute keeps its protons and ligands. Its vibrations are from one-sided differences of DFT's forces, less the potential's estimate of their anharmonic error. A solute X has the chemical potential of X(H₂O)₁₂, less that of (H₂O)₁₂ at a twelfth of the liquid's concentration. One minimum so stands for the liquid's many arrangements. Bound waters may come off as it relaxes, which leaves more than 12 outer ones, and those further ones are subtracted at water's own chemical potential. The solute's conformation isn't searched again among the waters, so it may keep an inner hydrogen bond that they would really open. A free ligand, or an ion with only water's ligands, usually has the mean of two or three independent searches. Any CCSD(T) value with outer waters is ωB97M-V's, plus what CCSD(T) changes in the reaction without them, in which each proton is for this counted as H₃O⁺ less H₂O. There is none if a species has another form among the waters.", "free_energies": "All methods share the terms for nuclear motion: a rigid rotor with B3LYP-D4's unscaled harmonic vibrations, from differences of its forces, with Grimme's free-rotor entropy for modes under about 100 cm⁻¹. Small imaginary wavenumbers, which waters' nearly free turns often give, count as real. The terms include the spin's multiplicity and the symmetry number, which for a complex and its clusters is that of its donors on the nearest ideal polyhedron, halved if it's chiral and its ligand isn't. A linear complex has the whole molecule's, if that is larger. Other forms, conformers and orbital degeneracy aren't counted. Solutes are at 1 mol/L, and water is the pure liquid.", "stand_ins": "So it searched again, with a closed-shell element standing in for the centre, for the forms and outer waters of [FeF₃(H₂O)₂]⁻. DFT relaxed both results with the real element, and the second was taken if it was clearly lower or a new form.", "energies": "Final energies are single points by PySCF, in the def2-TZVPD basis with density fitting, in SMD's continuum of water at 25 °C, with SMD18's radii for Br and I and at least 2 Å for each metal. Elements past Kr have def2's scalar-relativistic core potentials, and there is no other relativity, no spin–orbit coupling and no counterpoise correction. The second continuum is C-PCM, with 1.2 times the van der Waals radii (1.32 Å for H, and at least 2.4 Å for metals) and no surface tensions. The values in a vacuum are on the same structures. There most ions with two or more negative charges don't bind their last electrons, which only the basis holds in. Open shells are unrestricted. Several fillings of the centre's open shell were tried where its levels lie close.", "water": "With outer waters, a water molecule's chemical potential is the step from (H₂O)₁₂ to (H₂O)₁₃, by the means of about 16 searches of each. Without them, it's that of one molecule in the continuum, at 55.34 mol/L.", "properties": "Charges, spins and Wiberg's bond orders are of ωB97M-V's orbitals in SMD, in intrinsic atomic orbitals that are built on the free atoms' Hartree–Fock orbitals. The frontier levels are that calculation's too, where the lowest empty one is often a diffuse state, and the dipole is about the centre of mass.", "tests": "Of 464 species that were searched again with twice the starts, 13 came out over 14 kJ/mol lower with outer waters, which is 2.5 powers of ten in a constant, and 13 as much higher. The largest fall was 25 kJ/mol. Of 925 searches of outer waters on ions that had several, 1 ended over 25 kJ/mol above their middle one, or the lower of two. Such a stray is left out, but wouldn't be noticed in a complex with a ligand, which nearly always has only one. In 189 reactions with no outer waters, ωB97M-V/def2-QZVPPD was 2.9 kJ/mol from the main method on average (4.2% of their free energies' mean size). In 189 reactions with no outer waters, ωB97M-V by Psi4 was 0.9 kJ/mol from the main method on average (1.3% of their free energies' mean size).", "runs": "The runs below include those on rival forms, whose warnings needn't apply to the forms that are used."}, "results": [{"model": "with 12 outer waters", "equation": "[FeF₂(H₂O)₄] + F⁻ ⇌ [FeF₃(H₂O)₃]⁻ + H₂O", "known_error": "Against 553 binding constants that were measured, or follow from measured constants, ωB97M-V's values with 12 outer waters were 2.5 powers of ten off on average (50% of their mean size), with a mean error of +1.8. The other methods' average misses were: PBE0-D3(BJ) 3.3, r²SCAN-D4 2.9, CCSD(T) 2.5 (on 131). Between like-charged cases that differ only in the ion or the ligand, the 2741 changes were off by 67% of their measured mean size, and 92% of the 1754 of a power of ten or more had the right sign. Within one oxidation state, the 2708 changes were off by 67% of their measured mean size, and 92% of the 1736 of a power of ten or more had the right sign. The check of ωB97M-V, whose marks were 2 powers of ten, 50% and 85%, was missed. For the 270 with a ligand that we class, like this one, as binding by one donor, the mean error was +0.3, with a standard deviation of 1.9. For the 16 with this case's charges, the mean error was −0.1, with a standard deviation of 2.0. For the 8 with this ion, the mean error was +4.6, with a standard deviation of 3.8. For the 44 with this ligand, the mean error was +0.1, with a standard deviation of 1.5.", "scatter": "Independent searches of one solute's outer waters scatter by about 6 kJ/mol, which here is a standard deviation of about 1.5 in the value.", "log₁₀ K of binding": {"ωB97M-V": -1.2, "PBE0-D3(BJ)": -1.4, "r²SCAN-D4": -1.4}, "agreement": "The 3 methods agree in sign, and span 0.2, or 17% of ωB97M-V's value. They share the structures and the model of the water, whose errors aren't in that spread."}, {"model": "with no outer waters", "equation": "[FeF₂(H₂O)₄] + F⁻ ⇌ [FeF₃(H₂O)₂]⁻ + 2 H₂O", "known_error": "Against 553 binding constants that were measured, or follow from measured constants, ωB97M-V's values with no outer waters were 9.3 powers of ten off on average (185% of their mean size), with a mean error of +9.3. The other methods' average misses were: PBE0-D3(BJ) 10.0, r²SCAN-D4 10.1, LC-ωPBE-D3(BJ) 10.4, CCSD(T) 9.1 (on 188). Between like-charged cases that differ only in the ion or the ligand, the 2741 changes were off by 121% of their measured mean size, and 93% of the 1754 of a power of ten or more had the right sign. Within one oxidation state, the 2708 changes were off by 120% of their measured mean size, and 93% of the 1736 of a power of ten or more had the right sign. The check of ωB97M-V, whose marks were 2 powers of ten, 50% and 85%, was missed. For the 270 with a ligand that we class, like this one, as binding by one donor, the mean error was +6.9, with a standard deviation of 5.1. For the 16 with this case's charges, the mean error was +8.7, with a standard deviation of 4.2. For the 8 with this ion, the mean error was +8.9, with a standard deviation of 8.7. For the 44 with this ligand, the mean error was +14.4, with a standard deviation of 3.7.", "log₁₀ K of binding": {"ωB97M-V": 7.5, "PBE0-D3(BJ)": 8.2, "r²SCAN-D4": 8.1, "LC-ωPBE-D3(BJ)": 8.0}, "agreement": "The 4 methods agree in sign, and span 0.7, or 9% of ωB97M-V's value. They share the structures and the model of the water, whose errors aren't in that spread.", "in_another_continuum": {"ωB97M-V in C-PCM": 7.3}}], "free_energy's_parts_kJ_per_mol": {"ωB97M-V energy in a vacuum": -139.0, "ωB97M-V SMD solvation": 121.2, "B3LYP-D4 nuclear motion, with spin and symmetry": -24.9, "total with no outer waters": -42.7, "ωB97M-V change to the model with outer waters": 49.3, "total with 12 outer waters": 6.6}, "species": [{"species": "[FeF₂(H₂O)₄]", "spin": "quintet", "spins_tried": ["quintet"], "ωB97M-V_⟨S²⟩": 6.006, "coordination_number": 6, "shape": "octahedral", "opposite_each_other": ["F and F", "H₂O and H₂O", "H₂O and H₂O"], "bonds_to_the_centre": [{"donor": "F", "B3LYP-D4_lengths_Å": [1.942, 1.947], "ωB97M-V_bond_orders": [0.27, 0.27]}, {"donor": "H₂O", "B3LYP-D4_lengths_Å": [2.252, 2.254, 2.299, 2.302], "ωB97M-V_bond_orders": [0.12, 0.12, 0.11, 0.11]}], "ωB97M-V_charges_e": {"Fe": 1.42, "F, on average": -0.84, "H₂O, on average": 0.06}, "ωB97M-V_spin_on_the_centre": 3.77, "most_positive_proton": {"on": "O", "ωB97M-V_charge_e": 0.426, "B3LYP-D4_bond_length_Å": 0.971}, "ωB97M-V_levels_eV": {"highest filled": -7.978, "lowest empty": 0.596}, "ωB97M-V_dipole_D": 4.96, "ωB97M-V_SMD_solvation_energy_kJ_per_mol": -181.0, "B3LYP-D4_zero_point_energy_kJ_per_mol": 256.4, "symmetry_number": 8, "searched": {"relaxations by the learned potential": 264, "constitutions ranked by DFT": 15, "forms that DFT began to relax": 6}, "other_forms": [{"form": "[FeF₂(H₂O)₃]", "spin": "quintet", "shape": "square pyramidal", "donors": {"F": 2, "H₂O": 3}, "free_energy_above_it_with_no_outer_waters_kJ_per_mol": {"ωB97M-V": 2.8, "PBE0-D3(BJ)": -2.4, "r²SCAN-D4": 3.1, "LC-ωPBE-D3(BJ)": -3.6}}, {"form": "[FeF₂(H₂O)₂]", "spin": "quintet", "shape": "tetrahedral", "donors": {"F": 2, "H₂O": 2}, "free_energy_above_it_with_no_outer_waters_kJ_per_mol": {"ωB97M-V": 11.5, "PBE0-D3(BJ)": 2.2, "r²SCAN-D4": 11.9, "LC-ωPBE-D3(BJ)": -0.7}}], "its_clusters_with_outer_waters": [{"hydrogen_bonds_given_to_the_outer_waters": 8, "hydrogen_bonds_taken_from_them": 6, "ωB97M-V_charge_on_them_e": 0.08, "B3LYP-D4_bonds_to_the_centre_Å": {"F": [2.01, 2.065], "H₂O": [2.184, 2.187, 2.223, 2.24]}, "ωB97M-V_chemical_potential_less_that_with_no_outer_waters_kJ_per_mol": -42.9}]}, {"species": "F⁻", "spin": "singlet", "ωB97M-V_most_negative_donor's_charge_e": -1.0, "ωB97M-V_levels_eV": {"highest filled": -10.196, "lowest empty": 3.901}, "ωB97M-V_dipole_D": 0.0, "ωB97M-V_SMD_solvation_energy_kJ_per_mol": -358.7, "B3LYP-D4_zero_point_energy_kJ_per_mol": 0.0, "symmetry_number": 1, "its_clusters_with_outer_waters": [{"hydrogen_bonds_given_to_the_outer_waters": 0, "hydrogen_bonds_taken_from_them": 5, "ωB97M-V_charge_on_them_e": -0.36, "ωB97M-V_chemical_potential_less_that_with_no_outer_waters_kJ_per_mol": -73.5}, {"hydrogen_bonds_given_to_the_outer_waters": 0, "hydrogen_bonds_taken_from_them": 4, "ωB97M-V_charge_on_them_e": -0.35, "ωB97M-V_chemical_potential_less_that_with_no_outer_waters_kJ_per_mol": -68.4}, {"hydrogen_bonds_given_to_the_outer_waters": 0, "hydrogen_bonds_taken_from_them": 4, "ωB97M-V_charge_on_them_e": -0.33, "ωB97M-V_chemical_potential_less_that_with_no_outer_waters_kJ_per_mol": -70.5}]}, {"species": "[FeF₃(H₂O)₂]⁻", "spin": "quintet", "spins_tried": ["quintet"], "ωB97M-V_⟨S²⟩": 6.006, "coordination_number": 5, "shape": "trigonal bipyramidal", "opposite_each_other": ["H₂O and H₂O"], "bonds_to_the_centre": [{"donor": "F", "B3LYP-D4_lengths_Å": [1.935, 1.942, 2.015], "ωB97M-V_bond_orders": [0.28, 0.27, 0.21]}, {"donor": "H₂O", "B3LYP-D4_lengths_Å": [2.284, 2.285], "ωB97M-V_bond_orders": [0.12, 0.12]}], "ωB97M-V_charges_e": {"Fe": 1.43, "F, on average": -0.85, "H₂O, on average": 0.06}, "ωB97M-V_spin_on_the_centre": 3.76, "most_positive_proton": {"on": "O", "ωB97M-V_charge_e": 0.424, "B3LYP-D4_bond_length_Å": 0.97}, "ωB97M-V_levels_eV": {"highest filled": -7.552, "lowest empty": 0.778}, "ωB97M-V_dipole_D": 5.04, "ωB97M-V_SMD_solvation_energy_kJ_per_mol": -356.9, "B3LYP-D4_zero_point_energy_kJ_per_mol": 135.0, "symmetry_number": 6, "searched": {"relaxations by the learned potential": 704, "constitutions ranked by DFT": 24, "forms that DFT began to relax": 24}, "other_forms": [{"form": "[FeF₃(H₂O)]⁻", "spin": "quintet", "shape": "tetrahedral", "donors": {"F": 3, "H₂O": 1}, "free_energy_above_it_with_no_outer_waters_kJ_per_mol": {"ωB97M-V": -5.4, "PBE0-D3(BJ)": -10.4, "r²SCAN-D4": -12.2, "LC-ωPBE-D3(BJ)": -9.5}}, {"form": "[FeF₃(H₂O)₃]⁻", "spin": "quintet", "shape": "octahedral", "donors": {"F": 3, "H₂O": 3}, "free_energy_above_it_with_no_outer_waters_kJ_per_mol": {"ωB97M-V": 20.0, "PBE0-D3(BJ)": 21.7, "r²SCAN-D4": 15.1, "LC-ωPBE-D3(BJ)": 25.8}}], "B3LYP-D4_harmonic_wavenumbers_cm⁻¹": "51 62 66 84 117 124 132 146 166 196 227 344 356 387 417 436 439 464 1577 1580 3762 3762 3837 3838", "B3LYP-D4_atoms_Å": "Fe 0.000 0.000 0.000; F 1.188 1.213 -0.928; F 1.033 -1.304 1.135; F -1.905 -0.339 0.171; O 0.086 -1.484 -1.735; O -0.133 1.429 1.778; H -0.153 -1.114 -2.599; H 0.728 1.584 2.198; H 0.973 -1.857 -1.863; H -0.461 2.316 1.556", "forms_compared_with_outer_waters": {"about": "Each is from its own search, and as DFT left it. Their free energies are by ωB97M-V and the learned potential's vibrations, and are unsure by about 10 kJ/mol. ", "forms": [{"form": "[FeF₃(H₂O)₃]⁻", "spin": "quintet", "shape": "octahedral", "donors": {"F": 3, "H₂O": 3}, "free_energy_kJ_per_mol": 0}, {"form": "[FeF₃(H₂O)₂]⁻", "spin": "quintet", "shape": "trigonal bipyramidal", "donors": {"F": 3, "H₂O": 2}, "free_energy_kJ_per_mol": 17}, {"form": "[FeF₃(H₂O)]⁻", "spin": "quintet", "shape": "tetrahedral", "donors": {"F": 3, "H₂O": 1}, "free_energy_kJ_per_mol": 38}]}, "its_clusters_with_outer_waters": [{"its_form_in_this_cluster": {"form": "[FeF₃(H₂O)₃]⁻", "spin": "quintet", "shape": "octahedral", "donors": {"F": 3, "H₂O": 3}}, "hydrogen_bonds_given_to_the_outer_waters": 6, "hydrogen_bonds_taken_from_them": 8, "ωB97M-V_charge_on_them_e": -0.23, "B3LYP-D4_bonds_to_the_centre_Å": {"F": [2.009, 2.038, 2.15], "H₂O": [2.196, 2.244, 2.273]}, "ωB97M-V_chemical_potential_less_that_with_no_outer_waters_kJ_per_mol": -82.4}], "the_first_cluster's_B3LYP-D4_atoms_Å": "Fe 0.000 0.000 0.000; F 1.049 0.984 -1.443; F 1.800 -0.903 0.756; F -1.101 -1.089 1.280; O -0.282 -1.713 -1.467; O 0.380 1.712 1.399; H -0.114 -1.359 -2.367; H 0.482 2.517 0.845; H 0.431 -2.371 -1.279; H -0.360 1.890 2.024; O -1.752 1.126 -0.696; H -2.198 0.801 -1.511; H -2.459 1.273 -0.022; O 0.961 3.496 -0.667; H 1.006 2.602 -1.092; H 0.179 3.918 -1.054; O 1.835 -3.170 -0.540; H 1.574 -3.900 0.042; H 1.904 -2.374 0.050; O -0.669 -0.639 3.840; H -0.879 -0.894 2.907; H 0.314 -0.581 3.824; O -3.634 1.407 1.292; H -3.019 1.544 2.047; H -3.813 0.442 1.282; O 4.046 0.239 -0.092; H 4.744 -0.158 0.448; H 3.212 -0.183 0.229; O -0.001 -0.001 -3.615; H 0.577 -0.001 -4.392; H 0.479 0.491 -2.897; O 2.075 -0.534 3.354; H 1.997 -0.700 2.378; H 2.574 -1.289 3.699; O -2.991 -2.277 -1.679; H -2.016 -2.228 -1.553; H -3.350 -2.009 -0.804; O -2.736 0.091 -3.078; H -2.917 -0.791 -2.668; H -1.814 0.033 -3.417; O -3.655 -1.369 0.908; H -2.679 -1.323 1.103; H -4.020 -2.010 1.536; O -1.674 1.792 3.241; H -1.327 0.938 3.619; H -1.719 2.419 3.978; O -4.566 0.775 -5.019; H -4.937 1.624 -4.734; H -3.912 0.541 -4.317"}], "run_times": ["a search by a learned potential (OrbMol-v2, with a cheap continuum), with single points by B3LYP-D4 in C-PCM water in PySCF, 3 runs (3 to 15 atoms): 18 to 152 s each on 8 vCPUs (AMD EPYC).", "relaxation of the likeliest forms by B3LYP-D4 in C-PCM water, in PySCF, 5 runs (10 to 15 atoms): 415 to 962 s each on 8 vCPUs (AMD EPYC).", "a search by a learned potential (OrbMol-v2, with a cheap continuum), with single points and forces by B3LYP-D4 in C-PCM water in PySCF, 2 runs (13 to 15 atoms): 181 to 255 s each on 8 vCPUs (AMD EPYC).", "relaxation of the likeliest forms by B3LYP-D4 in C-PCM water, in PySCF (3 atoms): 17 s on 4 vCPUs (AMD EPYC).", "vibrations by B3LYP-D4 in C-PCM water, in PySCF, 4 runs (3 to 10 atoms): 5 to 195 s each on 4 vCPUs (AMD EPYC, Intel Xeon).", "def2-TZVPD single points in PySCF, in four functionals in SMD water, and in ωB97M-V also in C-PCM and a vacuum, 9 runs (1 to 15 atoms): 8 to 411 s each on 4 vCPUs (AMD EPYC, Intel Xeon).", "vibrations by B3LYP-D4 in C-PCM water, in PySCF, 3 runs (12 to 15 atoms): 89 to 274 s each on 16 vCPUs (AMD EPYC, Intel Xeon).", "a search of outer waters by a learned potential (OrbMol-v2, with a cheap continuum), 8 runs (37 to 51 atoms): 409 to 944 s each on 32 vCPUs (AMD EPYC, Intel Xeon).", "relaxation with outer waters by B3LYP-D4 in C-PCM water, in PySCF, 12 runs (37 to 51 atoms): 219 to 2,185 s each on 16 vCPUs (AMD EPYC, Intel Xeon).", "vibrations with outer waters by B3LYP-D4 in C-PCM water, in PySCF, 9 runs (37 to 51 atoms): 590 to 1,801 s each on 32 vCPUs (AMD EPYC, Intel Xeon).", "def2-TZVPD single points in PySCF, in three functionals in SMD water, 5 runs (43 to 51 atoms): 832 to 1,230 s each on 16 vCPUs (AMD EPYC, Intel Xeon).", "single point by B3LYP-D4 in C-PCM water, in PySCF (1 atoms): 10 s on 4 vCPUs (AMD EPYC).", "def2-TZVPD single points in PySCF, in three functionals in SMD water, 3 runs (37 atoms): 510 to 528 s each on 8 vCPUs (AMD EPYC).", "a search by a learned potential (OrbMol-v2, with a cheap continuum and a closed-shell stand-in for the centre), with single points by B3LYP-D4 in C-PCM water in PySCF (10 atoms): 103 s on 8 vCPUs (AMD EPYC).", "a search by a learned potential (OrbMol-v2, with a cheap continuum and a closed-shell stand-in for the centre), with single points and forces by B3LYP-D4 in C-PCM water in PySCF (13 atoms): 182 s on 8 vCPUs (Intel Xeon).", "a search for forms with more bound waters by a learned potential (OrbMol-v2, with a cheap continuum), with single points by B3LYP-D4 in C-PCM water in PySCF (13 atoms): 43 s on 8 vCPUs (AMD EPYC).", "a search of outer waters by a learned potential (OrbMol-v2, with a cheap continuum), with a closed-shell stand-in for the centre, 4 runs (43 to 49 atoms): 833 to 1,471 s each on 32 vCPUs (AMD EPYC)."]}